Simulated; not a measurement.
{"formula": "Ti4RhIr2", "space_group": "R-3m", "property": "plasma frequency and Fermi velocity", "method": {"name": "r²SCAN", "program": "The DFT code and BoltzTraP2 26.3.1", "known_error": "In our tests on 28 metals, its plasma frequencies missed the measured ones by 13% in the median and were mostly too high, most of all in the magnets Fe and FeSn, at 1.7 and 2.6 times the measured."}, "notes": ["BoltzTraP2 interpolated the bands from 512 irreducible k-points. The sums over the Fermi surface are at 300 K, without spin–orbit coupling. The plasma frequency is Drude's, unscreened. All electrons are taken to have one mean free path λ, which isn't calculated. Correlations that make electrons heavier are left out."], "values": {"plasma_frequency_eV": 3.76, "rms_fermi_velocity_1e5_m_per_s": 4.04, "resistivity_times_mean_free_path_1e-16_ohm_m2": 15.2, "lowest_plasma_frequency_eV": 3.75, "highest_plasma_frequency_eV": 3.77, "resistivity_times_mean_free_path_along_best_axis_1e-16_ohm_m2": 15.1, "resistivity_times_mean_free_path_along_worst_axis_1e-16_ohm_m2": 15.4}, "structure": {"cell": {"a": 4.327, "c": 20.97}, "sites": [["Ti", "6c", 0, 0, 0.1297], ["Ti", "6c", 0, 0, 0.3809], ["Rh", "3a", 0, 0, 0], ["Ir", "6c", 0, 0, 0.2522]], "relaxed_in": "r²SCAN", "starting_structure": "a calculated one from the Alexandria database"}, "ground_state": {"method": "r²SCAN", "program": "dft", "energy_above_hull_meV_per_atom": 39, "magnetic_order": "none"}, "notes_on_the_results": {"notes": ["The plasma frequency is 3.77 eV in the ab plane and 3.75 along c, with a root mean square of 3.76. On their own k-mesh, these sums have 0.54 states per eV and atom at the Fermi level.", "The resistivity times λ is 15.1 × 10⁻¹⁶ Ω m² in the ab plane and 15.4 along c, with a harmonic mean of 15.2."]}, "run_times": {"this_property": ["r²SCAN single point with band energies, 2 runs (7 atoms, 500 k-points): 16 s (bands at 98 k-points) and 18 s (bands at 213 k-points) on 4 vCPUs (AMD EPYC).", "r²SCAN single point with band energies, 3 runs (7 atoms, 500 k-points): from 8 s to 10 s (both of those: bands at 320 k-points) on 16 vCPUs (AMD EPYC), summing to 27 s.", "BoltzTraP2, band interpolation and Boltzmann transport, 3 runs (7 atoms, 6 bands): from 5 s (98 irreducible k-points) to 7 s (512 irreducible k-points) on 4 vCPUs (AMD EPYC), summing to 18 s.", "Together these used 11 vCPU-minutes."]}}